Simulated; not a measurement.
{"fragment": "CHOH", "formula": "CH2O", "covered_by": "acac*, 4 in the cell, or 2.5 a nm²", "abbreviations": {"acac": "acetylacetonate, C5H7O2"}, "face": "Ru(0001)", "about": "Part of a network of reactions for the thermal atomic layer deposition of Ru on itself. The slab was cut from the crystal at rev-vdW-DF2's lattice (a = 2.711, c = 4.276 Å), and is 6.4 Å thick, with its lowest 50% of atoms held. In rev-vdW-DF2's tests of this slab with Cl, CO and an adatom, a finer k-mesh than the energies' moved an energy of adsorption by up to 0.01 eV (0.5%), a wider cell (where the site was the same) by 0.01 eV (0.6%), and more held layers by 0.07 eV (3.3%), where the percentages are of those energies' mean size.", "method": "Plane-wave PAW DFT in our DFT code. rev-vdW-DF2 made the structures and vibrations, from starts that learned potentials proposed, and r²SCAN+rVV10, optB88-vdW and RPBE are single points on those structures. optB88-vdW is close kin to rev-vdW-DF2, so their agreement shows little. RPBE has no dispersion, so it binds large fragments too weakly, to the slab and to each other. A star marks what is adsorbed. Energies are electronic, with no zero-point energy unless they say so. PET-MAD ran with D3 dispersion. The slab is Ru100, with its lowest 50 atoms held, in a cell of 1.59 nm² by 25 Å, with a dipole correction. Its k-mesh is 2×2 shifted for structures and 3×3 shifted for energies, which are extrapolated from a Gaussian smearing of 0.2 eV. Each energy had a search for lower electronic states. rev-vdW-DF2's also tested for a magnet, and the other methods have spin only where it found one. In a bond or a structure the slab's atoms are marked (s) and the layer's (l), and z is from the slab's highest atom under the layer alone. Atoms count as bonded within 1.22 times the sum of their covalent radii plus 0.1 Å, and hollows of different stacking aren't told apart. Wavenumbers are with the slab held still, so by the reduced mass the stretch of a bond to one of its atoms is too low, by up to about half where that atom is much the lighter. The layer is held still too, so the stretch of a heavy atom's bond to one of its light atoms can be several times too low. The layer's copies are spectators, and whatever the equation names is added to them. Every structure has that same count, which stay whole on the slab but are arranged anew, and its energy is taken against the layer alone, as its own search arranged it, which needn't be the lowest way. What is added can squeeze the spectators into the rest of a small cell, which can cost more than on a wide face at this coverage. Only a metal atom that is added, bare or in a complex, may bond to spectators, and not if one of its ligands is their like. Any other bond to one counts as another species, and so as another step. Whether such a layer would form, or last at a process's temperature, isn't tested here.", "the_layer_alone_in_rev-vdW-DF2": {"copies_by_their_bonds": {"C to 1 Ru (×2); O to 1 Ru (×2)": 2, "C to 1 Ru (×3); O to 1 Ru; O to 2 Ru": 1, "C to 1 Ru; H to 1 Ru (×2); O to 1 Ru (×2)": 1}}, "known_errors": ["Against 9 binding energies of H, O and small molecules on Ru, Rh and Ir, derived from measurements, the mean absolute error was 0.33 eV (29% of the mean size) in rev-vdW-DF2, 0.49 (43%) in r²SCAN+rVV10, 0.33 (29%) in optB88-vdW and 0.29 (25%) in RPBE. In rev-vdW-DF2, all of them were too strong. RPBE's error is mostly that of NH₃ and two alkanes, which it binds too weakly or not at all. In rev-vdW-DF2, 7 differences between them of over 0.2 eV (0.61 on average) were 25% off, and 100% had the right sign. So rev-vdW-DF2 missed our pass mark (0.2 eV and 25%, with differences under 50% off and 85% right in sign). Trends between faces are barely tested. No measured case had a halogen, a precursor or a large ligand, or was on Mo or a compound.", "That check is of clean faces. Among spectators only two values were checked, water's binding among O on Ru and CO's barrier to burning among O on Rh (with 0.44 of a layer, against the measured 0.5), and the mean absolute error was 0.18 eV (20% of the mean size) in rev-vdW-DF2, 0.33 (37%) in r²SCAN+rVV10, 0.18 (21%) in optB88-vdW and 0.27 (30%) in RPBE. These are too few for a pass.", "A lower arrangement may exist. A fragment that is no step's reactant has seldom had such a start.", "Of 161 random states and tops on covered faces, a search twice as long from another seed found one lower by over 0.1 eV for 29 (18%), by 1.12 eV at most, and only a higher one for 25. It found one for 1 of the 2 that had none.", "In 14 random cases with no spin in the narrower cells, VASP's r²SCAN+rVV10 gave the saddles' heights over their two ends within 0.008 eV of this program's on average (1.0% of their mean size), and 0.04 eV at worst."], "search": "The learned potential PET-MAD relaxed 73 starts, and then 64 changes to the lowest. Some were set aside, as it bonded to a spectator (12 starts). Another learned potential relaxed the lowest again. DFT relaxed 4 of the proposed structures.", "reaction": "CH4(g) + H2O(g) → CHOH* + 2 H2(g)", "its_energy_eV": {"covered": {"rev-vdW-DF2": 1.21, "r²SCAN+rVV10": 1.13, "optB88-vdW": 1.07, "RPBE": 2.13, "range": "1.06 eV, 77% of their mean size (0.14 eV without RPBE)", "signs": "agree"}, "clean": {"rev-vdW-DF2": 1.15, "r²SCAN+rVV10": 1.19, "optB88-vdW": 1.17, "RPBE": 1.98}}, "rise_from_the_clean_face_eV": {"rev-vdW-DF2": 0.06, "r²SCAN+rVV10": -0.06, "optB88-vdW": -0.09, "RPBE": 0.16, "range": "0.25 eV, of values near zero (0.15 eV without RPBE)", "signs": "differ"}, "in_rev-vdW-DF2": {"bonded": "C to 2 Ru; O to 1 Ru", "bonded_on_the_clean_face": "C to 2 Ru; O to 1 Ru", "bonds_to_the_slab_Å": {"C1–Ru(s)": [2.07, 2.09], "O3–Ru(s)": [2.25]}, "own_bonds_Å": {"C1–H2": 1.11, "C1–O3": 1.48, "O3–H4": 1.0}, "bader_charge_e": -0.44, "bader_charges_e": {"C1": -0.0, "H2": 0.01, "O3": -1.05, "H4": 0.6}, "work_function_eV": {"the_layer_alone": 3.63, "with_it": 3.42}, "wavenumbers_cm-1": "189 259 316 399 544 632 781 896 1179 1270 2888 3098", "to_the_nearest_spectators_Å": ["H4–O(l) 1.73", "O3–H(l) 2.24", "O3–H(l) 2.65"], "structure_Å": "C1 0.00 0.00 1.52; H2 -0.59 -0.33 2.39; O3 1.26 0.59 2.01; H4 1.87 -0.18 2.21; Ru(s) 0.33 -1.22 -0.12; Ru(s) -0.93 1.03 -0.05; Ru(s) 1.75 1.09 -0.13; O(l) 3.09 -1.39 1.98; H(l) 0.88 2.69 2.67; H(l) 3.61 1.75 2.39"}, "notes": ["Some of the clean face's values are from a cell of another width."], "doubts": ["Some of these results are doubtful; see the notes after them."], "notes_on_the_results": {"doubts": ["In rev-vdW-DF2 1 of 4 starts of CHOH* on the clean face didn't stay as they were. The lowest of those became COH* + H*, 0.90 eV below the given state, which may be short-lived."]}, "run_times": ["a search for a fragment's layers with the learned potential PET-MAD (226 atoms): 8,138 s on 16 vCPUs (AMD EPYC).", "anneals by molecular dynamics, and relaxations with a learned potential, and not DFT (156 atoms): 108 s on one shared H100.", "relaxations with a learned potential, and not DFT, 2 runs (156 to 160 atoms): 3 s each on one shared H100.", "rev-vdW-DF2 relaxation of a slab in our DFT code, 8 runs (156 to 160 atoms): 301 to 1,219 s each on 16 vCPUs (AMD EPYC, Intel Xeon).", "a run of our DFT code that needed more memory (156 atoms): 382 s on 16 vCPUs (AMD EPYC).", "rev-vdW-DF2 single point on a slab in our DFT code, with a search for lower electronic states (156 atoms): 546 s on 32 vCPUs (AMD EPYC).", "a search for a fragment's poses with the learned potential PET-MAD (104 atoms): 357 s on 16 vCPUs (Intel Xeon).", "a search for a fragment's poses among spectators with the learned potential PET-MAD (160 atoms): 1,926 s on 16 vCPUs (Intel Xeon).", "rev-vdW-DF2 single point on a slab in our DFT code, with a search for lower electronic states, 3 runs (156 to 160 atoms): 96 to 1,358 s each on 16 vCPUs (AMD EPYC, Intel Xeon).", "r²SCAN+rVV10 single point on a slab in our DFT code, with a search for lower electronic states, 2 runs (156 to 160 atoms): 556 to 575 s each on 16 vCPUs (AMD EPYC, Intel Xeon).", "optB88-vdW single point on a slab in our DFT code, with a search for lower electronic states, 2 runs (156 to 160 atoms): 174 to 376 s each on 16 vCPUs (AMD EPYC, Intel Xeon).", "RPBE single point on a slab in our DFT code, with a search for lower electronic states, 2 runs (156 to 160 atoms): 143 to 147 s each on 16 vCPUs (AMD EPYC).", "rev-vdW-DF2 force constants of an adsorbate by finite differences in our DFT code (160 atoms): 1,730 s on 16 vCPUs (Intel Xeon)."]}